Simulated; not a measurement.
{"subject": "A step of wet etching: the Si–B bond of SiH₂(OH)–BH₃⁻, attacked in water by peracetic acid with HF, as an oxidant, with 3 further water molecules", "context": "The cluster is a free molecule that stands for one site of boron-doped silicon, with no lattice to hold it. The etchant is met in mixtures of HF, H₂O₂ and acetic acid. Clusters and etchants are crossed systematically, so this needn't be a workable etch, and one step's rate isn't a film's etch rate.", "cluster_smiles": "O[SiH2:1][BH3-:2]", "etchant_smiles": "[OH:3][O:4]C(C)=O.F", "numbered_atoms": "1 is the centre, 2 leaves it, and 3 or an atom like it attacks, and parts from 4. Protons on N, O, S and halogens are free to move, so the names are of the starting forms.", "total_charge": -1, "method": {"search": "A learned potential (OrbMol-v2), with a correction for the solvent that we fitted to DFT, searched at random for the complexes, intermediates and saddles, with protons passing directly or by way of the other molecules. It kept only paths on which the named etchant breaks the named bond, though a water may bind the centre too, and which leave the cluster's other bonds whole. So an attack by another of the molecules, on another bond or on a capping group may be faster. Most of that search ran on a quicker network that we taught to copy the potential, which then refined the lowest. A further search sought only a 1,2-shift, in which the oxidant's O binds one end of the bond, and the other end moves on to it as the oxidant splits. All structures are closed shells, so no path by way of radicals, or of the solid's own electrons and holes, was searched.", "structures_and_vibrations": "B3LYP-D4 in PySCF, in a C-PCM continuum of water with SMD's radii (but at least 2 Å for metals), then converged the lowest candidates, followed each saddle downhill to both its ends by relaxations in short steps, and gave the vibrations, by differences of its forces. Its basis is def2-SVP on H to F, and def2-TZVP on heavier atoms without the main groups' f functions, with diffuse functions on N, chalcogens and halogens. Every structure, vibration and energy here is from DFT or beyond. ", "energies": "Final energies are single points by PySCF, in the def2-TZVPD basis with density fitting, in SMD's continuum of water at 25 °C, with SMD18's radii for Br and I and at least 2 Å for each metal. Elements past Kr have def2's scalar-relativistic core potentials, and there is no other relativity, no spin–orbit coupling and no counterpoise correction. The second continuum is C-PCM, with 1.2 times the van der Waals radii (1.32 Å for H, and at least 2.4 Å for metals) and no surface tensions. The values in a vacuum are on the same structures. There most ions with two or more negative charges don't bind their last electrons, which only the basis holds in. CCSD(T) is a composite estimate of its basis limit in a vacuum, with ωB97M-V's solvation energy added: Hartree–Fock in quadruple zeta, MP2's correlation extrapolated from triple and quadruple zeta (both by PySCF), and Psi4's DLPNO-CCSD(T) less its local MP2 in triple zeta, with its normal cut-offs, but for a tight one on pairs and looser ones on triples. The bases are jun-cc-pV(n+d)Z for H, B to F and Al to Cl, cc-pwCVnZ for the d block, and aug-cc-pwCVnZ less its highest diffuse shell for the heavier p block, with core potentials from Cu on. The d block's outer cores and the heavier p block's d shells are correlated, and other cores are frozen. On 14 small reactions of ours, the local approximation was 0.014 eV (0.6% of their mean size) from canonical CCSD(T) on average, and at most 0.04 eV (3%), and bound every complex a little too weakly.", "charges_and_bond_orders": "Charges, Wiberg's bond orders (both in intrinsic atomic orbitals) and frontier levels are ωB97M-V's in SMD. Atoms are numbered by their lines in that point's own structure, and angles are in degrees.", "free_energies": "A free energy adds to each method's energy the zero-point and thermal terms of a rigid rotor and harmonic oscillator, with Grimme's free-rotor entropy for soft modes, at 1 mol/L. Each state is the lowest arrangement that was found for it, with no symmetry number or entropy of conformers, so values are for one bond. Changes of conformer and of hydrogen bonds, the moves of protons away from an intermediate's centre or within the reactants' and products' complexes, and a metal's uptake of water are all taken to be fast.", "barriers_and_rates": "The barrier is the largest rise in free energy along the path, from the separate reactants, their complex, or any intermediate that is reached before that rise's top. B3LYP-D4, with estimated thermal terms, judges which minima off the path are so reached. But where such a minimum seemed deep enough to raise the barrier, and its way in lay within about 30 kJ/mol of that top, ωB97M-V at 25 °C settles it for all methods. Every method's barrier is along the path that is lowest by ωB97M-V, which needn't be its own lowest. Rates are Eyring's, with no tunnelling or recrossing. The continuum is that of pure water at 25 °C at every temperature, which is a rough stand-in for a hot or concentrated bath, and its own entropy is counted in the energy. Bringing molecules together costs a gas's entropy here, so a barrier from the separate reactants probably grows too fast with temperature, by roughly 15 kJ/mol in 100 K, and these rates give no reliable activation energy. One sort of minimum off the path doesn't count towards the barrier: one with another of the molecules on its centre, if breaking the named bond from there was found to be clearly easier than returning to the path."}, "known_errors": "These calculations missed their check against measurements, in every method. On 31 measured rates of molecules in water, ωB97M-V's barriers are 13 kJ/mol (17%) off on average, which is over a hundredfold in rate. It orders 49 of 53 clearly different pairs of molecules' rates rightly, but its differences are about as far off as the measured ones are large. Against 19 etch rates of Si, Ge and their compounds, each taken as one site's barrier, it's 27 kJ/mol (30%) off, and orders only 16 of 21 clear pairs rightly, so it doesn't predict selectivities. Its 22 activation energies are 30 kJ/mol (51%) too low on average. No molecule tested an oxidation, fluoride's attack on Si, or any bond of Si or Ge but Si–O, and nothing tested HfO₂, ZrO₂, a low-k film or any III–V compound but AlN. In our oxidations by peroxides, ωB97M-V is on average 14 kJ/mol (about 12% of the barrier) above CCSD(T) at 100 highest saddles whose O–O is over 1.7 Å, by up to 49, but on average level with it at 292 shorter ones. So a barrier with a long O–O is probably too high, and its choice between two mechanisms with unlike O–O lengths is unreliable. The products' complex is the lowest oxidised form that was found, which may lie further steps beyond the last saddle. In our own tests, three new searches in place of the one, with an earlier and less thorough way of following them up, moved 102 barriers by 4 kJ/mol (6%) on average, 13 of them by over 10, and by at most 26. Converging and vibrating the structures again in a triple-zeta basis on every atom moved 21 smaller cases' barriers by 1.2 kJ/mol (1.4%) on average, and by at most 4. The forces leave out the grid's response. Adding it, on a finer grid, moved 34 structures' free energies by 0.3 kJ/mol on average (0.4% of a typical barrier), and by at most 3.", "separate_reactants": {"about": "The zero of every level is the cluster alone at 1 mol/L, and the etchant together with its waters at 1 mol/L, each in the continuum. That leaves out the coming together of C₂H₄O₃ and HF from a dilute bath, whose free energy is +7 kJ/mol by ωB97M-V at 1 mol/L, from three waters round each.", "cluster": {"centre": "Si2", "centre's_charge": 0.96, "centre's_neighbours": [{"atoms": "Si2–B1", "group": "BH₃, which leaves", "length_ang": 1.992, "bond_order": 1.02, "charge": -0.78}, {"atoms": "Si2–O3", "group": "OH", "length_ang": 1.71, "bond_order": 0.7, "charge": -0.94, "hydrogen_bonds_accepted": 0, "angle_from_the_leaving_atom": 115}, {"atoms": "Si2–H7", "group": "H", "length_ang": 1.504, "bond_order": 0.9, "charge": -0.21, "angle_from_the_leaving_atom": 117}, {"atoms": "Si2–H8", "group": "H", "length_ang": 1.509, "bond_order": 0.88, "charge": -0.23, "angle_from_the_leaving_atom": 115}], "highest_filled_eV": -8.628, "lowest_empty_eV": 1.025}, "etchant_with_its_waters": {"molecules": "C₂H₄O₃ + HF + 3 H₂O", "highest_filled_eV": -11.069}}, "mechanism": "oxidation in one step", "lowest_path_found": [{"point": "the reactants' complex", "molecules": "C₂H₄O₃ + BSiH₆O⁻ + HF + 3 H₂O", "free_energy_at_25_C_kJ_per_mol": {"ωB97M-V": 15.8, "PBE0-D3(BJ)": 11.9, "r²SCAN-D4": 8.8, "LC-ωPBE-D3(BJ)": 16.8, "ωB97M-V in C-PCM": 12.4}, "energy_without_thermal_terms_by_ωB97M-V_kJ_per_mol": -38.1, "centre": "Si2", "centre's_charge": 0.93, "centre's_neighbours": [{"atoms": "Si2–B3", "group": "BH₃, which leaves", "length_ang": 1.987, "bond_order": 1.03, "charge": -0.77}, {"atoms": "Si2–O1", "group": "OH", "length_ang": 1.745, "bond_order": 0.61, "charge": -0.79, "hydrogen_bonds_accepted": 1, "angle_from_the_leaving_atom": 117}, {"atoms": "Si2–H14", "group": "H", "length_ang": 1.498, "bond_order": 0.92, "charge": -0.19, "angle_from_the_leaving_atom": 117}, {"atoms": "Si2–H15", "group": "H", "length_ang": 1.5, "bond_order": 0.91, "charge": -0.2, "angle_from_the_leaving_atom": 115}]}, {"point": "saddle 1", "what": "Between the two ends of its descents, Si2–O4 forms, B3–O4 forms, Si2–B3 breaks and O4–O5 breaks.", "unstable_mode_per_cm": "585i", "that_mode_mostly_changes": ["O4–O5", "B3–O4", "Si2–O4"], "free_energy_at_25_C_kJ_per_mol": {"ωB97M-V": 99.3, "PBE0-D3(BJ)": 80.1, "r²SCAN-D4": 44.6, "LC-ωPBE-D3(BJ)": 120.2, "ωB97M-V in C-PCM": 94.1}, "energy_without_thermal_terms_by_ωB97M-V_kJ_per_mol": 44.1, "centre": "Si2", "centre's_charge": 0.97, "centre's_neighbours": [{"atoms": "Si2–B3", "group": "BH₃, which leaves", "length_ang": 2.044, "bond_order": 0.89, "charge": -0.71}, {"atoms": "Si2–O1", "group": "OH", "length_ang": 1.699, "bond_order": 0.68, "charge": -0.9, "hydrogen_bonds_accepted": 1, "angle_from_the_leaving_atom": 123}, {"atoms": "Si2–O4", "group": "OH(O)", "length_ang": 2.382, "bond_order": 0.16, "charge": -0.37, "hydrogen_bonds_accepted": 0, "angle_from_the_leaving_atom": 72}, {"atoms": "Si2–H14", "group": "H", "length_ang": 1.497, "bond_order": 0.89, "charge": -0.21, "angle_from_the_leaving_atom": 118}, {"atoms": "Si2–H15", "group": "H", "length_ang": 1.506, "bond_order": 0.86, "charge": -0.22, "angle_from_the_leaving_atom": 101}], "other_changing_bonds": [{"atoms": "B3–O4", "length_ang": 2.607, "bond_order": 0.11}, {"atoms": "O4–O5", "length_ang": 1.668, "bond_order": 0.75}]}, {"point": "the products' complex", "molecules": "BC₂H₆O₂⁻ + SiH₄O₂ + HF + 3 H₂O", "free_energy_at_25_C_kJ_per_mol": {"ωB97M-V": -477.7, "PBE0-D3(BJ)": -465.0, "r²SCAN-D4": -468.8, "LC-ωPBE-D3(BJ)": -472.4, "ωB97M-V in C-PCM": -485.5}, "energy_without_thermal_terms_by_ωB97M-V_kJ_per_mol": -543.6, "centre": "Si2", "centre's_charge": 1.38, "centre's_neighbours": [{"atoms": "Si2–B3", "group": "BH₃(O), which leaves", "length_ang": 4.897, "bond_order": 0, "charge": -0.13}, {"atoms": "Si2–O1", "group": "OH", "length_ang": 1.641, "bond_order": 0.78, "charge": -0.95, "hydrogen_bonds_accepted": 0}, {"atoms": "Si2–O4", "group": "OH", "length_ang": 1.653, "bond_order": 0.74, "charge": -0.9, "hydrogen_bonds_accepted": 1}, {"atoms": "Si2–H14", "group": "H", "length_ang": 1.484, "bond_order": 0.86, "charge": -0.22}, {"atoms": "Si2–H15", "group": "H", "length_ang": 1.477, "bond_order": 0.89, "charge": -0.2}]}], "barrier": {"at_25_C_kJ_per_mol": {"ωB97M-V": 99.3, "PBE0-D3(BJ)": 80.1, "r²SCAN-D4": 44.6, "LC-ωPBE-D3(BJ)": 120.2, "ωB97M-V in C-PCM": 94.1}, "range_over_the_methods_kJ_per_mol": 75.6, "that_range_as_percent_of_ωB97M-V's_barrier": 76, "by_ωB97M-V_it_runs": "from the separate reactants to saddle 1", "its_parts_by_ωB97M-V_kJ_per_mol": {"energy_in_a_vacuum": -7.8, "the_continuum": 51.9, "zero_point_energy": 3.3, "thermal_enthalpy": -1.6, "minus_T_times_entropy": 53.4}, "the_same_rise_by_the_structures'_B3LYP-D4_kJ_per_mol": 71.2}, "rates": [{"celsius": 25, "barrier_by_ωB97M-V_kJ_per_mol": 99.3, "log10_of_the_rate_per_second_with_1_mol_per_L_of_etchant_with_its_parts_together": {"ωB97M-V": -4.6, "PBE0-D3(BJ)": -1.2, "r²SCAN-D4": 5.0, "LC-ωPBE-D3(BJ)": -8.3, "ωB97M-V in C-PCM": -3.7}}, {"celsius": 80, "barrier_by_ωB97M-V_kJ_per_mol": 109.4, "log10_of_the_rate_per_second_with_1_mol_per_L_of_etchant_with_its_parts_together": {"ωB97M-V": -3.3, "PBE0-D3(BJ)": -0.5, "r²SCAN-D4": 4.8, "LC-ωPBE-D3(BJ)": -6.4, "ωB97M-V in C-PCM": -2.5}}], "other_minima": [{"point": "intermediate 1", "what": "an adduct", "molecules": "C₂H₄O₃ + BSiH₇OF⁻ + 3 H₂O", "free_energy_at_25_C_kJ_per_mol": {"ωB97M-V": -22.4, "PBE0-D3(BJ)": -13.1, "r²SCAN-D4": -25.0, "LC-ωPBE-D3(BJ)": -17.3, "ωB97M-V in C-PCM": -25.4}, "energy_without_thermal_terms_by_ωB97M-V_kJ_per_mol": -90.7, "centre": "Si2", "centre's_charge": 1.3, "centre's_neighbours": [{"atoms": "Si2–B3", "group": "BH₄, which leaves", "length_ang": 2.278, "bond_order": 0.32, "charge": -0.38}, {"atoms": "Si2–O1", "group": "OH", "length_ang": 1.699, "bond_order": 0.67, "charge": -0.87, "hydrogen_bonds_accepted": 1, "angle_from_the_leaving_atom": 127}, {"atoms": "Si2–F9", "group": "F", "length_ang": 1.737, "bond_order": 0.44, "charge": -0.62, "hydrogen_bonds_accepted": 1, "angle_from_the_leaving_atom": 84}, {"atoms": "Si2–H14", "group": "H", "length_ang": 1.495, "bond_order": 0.84, "charge": -0.23, "angle_from_the_leaving_atom": 122}, {"atoms": "Si2–H15", "group": "H", "length_ang": 1.502, "bond_order": 0.8, "charge": -0.26, "angle_from_the_leaving_atom": 83}]}], "ways_into_side_wells": [{"from": "the reactants' complex", "to": "an intermediate with the bond whole", "point": "saddle 2", "what": "Between the two ends of its descents, H23 moves from F9 to B3.", "unstable_mode_per_cm": "400i", "that_mode_mostly_changes": ["F9–H23", "B3–H23"], "free_energy_at_25_C_kJ_per_mol": {"ωB97M-V": 70.2, "PBE0-D3(BJ)": 65.0, "r²SCAN-D4": 59.1, "LC-ωPBE-D3(BJ)": 67.1, "ωB97M-V in C-PCM": 72.1}, "energy_without_thermal_terms_by_ωB97M-V_kJ_per_mol": 24.5, "centre": "Si2", "centre's_charge": 0.98, "centre's_neighbours": [{"atoms": "Si2–B3", "group": "BH₃, which leaves", "length_ang": 2.003, "bond_order": 0.99, "charge": -0.62}, {"atoms": "Si2–O1", "group": "OH", "length_ang": 1.68, "bond_order": 0.74, "charge": -0.95, "hydrogen_bonds_accepted": 0, "angle_from_the_leaving_atom": 114}, {"atoms": "Si2–H14", "group": "H", "length_ang": 1.5, "bond_order": 0.9, "charge": -0.2, "angle_from_the_leaving_atom": 112}, {"atoms": "Si2–H15", "group": "H", "length_ang": 1.5, "bond_order": 0.89, "charge": -0.21, "angle_from_the_leaving_atom": 115}], "other_changing_bonds": [{"atoms": "B3–H23", "length_ang": 1.63, "bond_order": 0.25}, {"atoms": "F9–H23", "length_ang": 1.317, "bond_order": 0.28}], "other_imaginary_modes_counted_as_real_per_cm": ["10i"]}], "net_reaction": {"about": "That bond's reaction with the neutral reagent, between separate molecules in the continuum with no explicit water, each at 1 mol/L but for water, which is pure. The path's own products may differ from these, as by taking up water. Against eight measured equilibria, ωB97M-V's net reactions are 28 kJ/mol (109%) too favourable for the four in which HF replaces a borate's OH, and 6 (47%) off on average for the rest.", "smiles": "CC(=O)OO + [BH3-][SiH2]O >> CC(=O)O + [BH3-]O[SiH2]O", "free_energy_at_25_C_kJ_per_mol": {"ωB97M-V": -480.7, "PBE0-D3(BJ)": -458.5, "r²SCAN-D4": -462.4, "LC-ωPBE-D3(BJ)": -473.3, "CCSD(T)": -489.8, "ωB97M-V in C-PCM": -477.0}, "energy_without_thermal_terms_by_ωB97M-V_kJ_per_mol": -492.5}, "other_saddles_or_held_points": {"about": "These are the structures' own B3LYP-D4 energies, with no thermal terms, above the reactants' complex. None is on the paths above.", "list": [{"between": ["intermediate 1", "a side reaction's product"], "is_a_saddle": true, "energy_kJ_per_mol": 13.2, "changing_bonds_ang": ["Si–B 2.55"]}, {"between": ["intermediate 1", "an intermediate with the bond whole"], "is_a_saddle": true, "energy_kJ_per_mol": 23.9, "changing_bonds_ang": ["Si–F 2.50"]}, {"between": ["the products' complex", "a side reaction's product"], "is_a_saddle": true, "energy_kJ_per_mol": 55.7, "changing_bonds_ang": ["O–Si 2.17", "Si–B 2.07", "Si–O 1.75", "Si–O 2.92", "B–O 2.59", "O–O 1.68"]}, {"between": ["an intermediate with the bond whole", "a side reaction's product"], "is_a_saddle": false, "energy_kJ_per_mol": 68.1, "changing_bonds_ang": ["Si–B 3.94"]}]}, "starts_in_the_search": 10875, "doubts": ["Some of these results are doubtful; see the notes after them."], "series": ["SiH₂(OH) bound to a dopant, in which what changes is the group that leaves", "SiH₂(OH)–BH₃⁻ with each etchant"], "structures_ang": {"the separate cluster": ["B 1.036 -0.661 -0.185", "Si -0.645 0.398 -0.329", "O -1.423 0.702 1.164", "H 1.518 -0.784 -1.320", "H 0.787 -1.776 0.290", "H 1.832 -0.053 0.545", "H -1.763 -0.203 -1.136", "H -0.500 1.759 -0.964", "H -0.841 0.617 1.934"], "the reactants' complex": ["O -1.139 0.738 1.061", "Si -0.898 -0.085 2.581", "B 0.982 -0.337 3.174", "O 0.331 -1.722 -0.219", "O -0.185 -2.131 -1.490", "C -1.302 -1.471 -1.849", "C -1.819 -1.963 -3.164", "O -1.806 -0.585 -1.183", "F -0.064 2.701 0.353", "O 2.437 1.761 1.077", "O 0.318 1.832 -2.230", "O 2.054 0.022 -1.032", "H -1.285 0.169 0.260", "H -1.709 -1.325 2.359", "H -1.754 0.748 3.487", "H 1.624 -0.983 2.344", "H 0.913 -0.957 4.242", "H 1.509 0.761 3.390", "H 1.615 2.243 0.845", "H -1.796 -1.122 -3.875", "H -2.867 -2.269 -3.032", "H -1.226 -2.799 -3.555", "H 1.042 -1.038 -0.501", "H 2.185 1.253 1.875", "H -0.578 1.772 0.711", "H 0.132 2.237 -1.355", "H -0.494 1.348 -2.449", "H 2.295 0.583 -0.253", "H 1.484 0.620 -1.572"], "saddle 1": ["O -1.082 -0.738 1.462", "Si 0.131 -1.814 1.967", "B 2.085 -1.249 2.177", "O 1.040 -1.447 -0.203", "O 0.659 -1.458 -1.827", "C -0.484 -0.880 -2.091", "C -0.797 -0.858 -3.566", "O -1.232 -0.379 -1.249", "F 1.962 1.036 -0.510", "O 0.344 2.649 0.092", "O -1.740 2.332 -1.597", "O -0.757 1.795 2.368", "H -1.089 -0.587 0.488", "H -0.163 -3.165 1.393", "H -0.294 -1.961 3.404", "H 2.921 -1.077 1.306", "H 2.356 -2.259 2.841", "H 1.944 -0.246 2.881", "H 1.210 1.776 -0.238", "H -0.738 0.190 -3.902", "H -1.829 -1.208 -3.710", "H -0.099 -1.470 -4.150", "H 1.470 -0.546 -0.215", "H -0.422 2.599 -0.544", "H -0.038 2.378 0.977", "H -1.762 1.352 -1.541", "H -2.579 2.627 -1.210", "H -0.898 0.848 2.101", "H -0.119 1.759 3.097"], "the products' complex": ["O -0.379 3.675 0.083", "Si -0.604 2.831 -1.306", "B -0.298 -2.053 -1.493", "O 0.256 1.419 -1.316", "O -0.817 -0.916 -0.581", "C -1.617 -1.046 0.448", "C -2.121 -2.420 0.787", "O -1.940 -0.051 1.108", "F 2.021 1.430 2.414", "O 2.674 -1.775 -0.066", "O 2.501 0.906 0.143", "O -0.626 2.111 2.235", "H -0.500 3.161 0.933", "H -2.035 2.493 -1.505", "H -0.088 3.686 -2.394", "H -1.244 -2.641 -2.013", "H 0.357 -2.850 -0.811", "H 0.408 -1.501 -2.330", "H -0.203 0.583 -1.033", "H -1.269 -3.088 0.986", "H -2.779 -2.377 1.663", "H -2.661 -2.842 -0.074", "H 2.582 -0.083 0.044", "H 2.236 1.190 1.405", "H 3.345 -2.056 -0.708", "H 1.722 1.162 -0.412", "H 1.827 -2.113 -0.429", "H -1.056 1.321 1.837", "H 0.306 1.843 2.385"], "intermediate 1": ["O -0.454 -1.836 0.274", "Si 1.222 -2.106 0.332", "B 2.810 -0.653 1.078", "O -1.746 -0.489 2.053", "O -2.573 0.262 1.153", "C -2.069 1.471 0.797", "C -0.748 1.894 1.344", "O -2.765 2.113 0.032", "F 1.466 -1.292 -1.183", "O 1.247 1.386 -1.701", "O -1.716 -1.163 -2.042", "O -1.359 1.510 -2.544", "H -0.857 -1.569 -0.592", "H 1.589 -3.419 -0.282", "H 1.185 -2.516 1.776", "H 3.416 0.141 0.380", "H 3.094 -0.709 2.260", "H 3.013 -1.790 0.588", "H 1.594 -0.387 1.001", "H 0.030 1.183 1.030", "H -0.516 2.897 0.968", "H -0.772 1.889 2.443", "H -1.220 -1.070 1.397", "H 1.355 0.436 -1.481", "H 1.373 1.846 -0.857", "H -2.665 -1.313 -1.911", "H -1.636 -0.196 -2.246", "H -1.876 1.933 -1.838", "H -0.422 1.548 -2.227"], "saddle 2": ["O 1.899 1.672 -0.943", "Si 1.970 1.558 0.731", "B 0.179 1.466 1.623", "O -1.527 -2.050 -0.602", "O -0.724 -2.384 0.534", "C 0.604 -2.347 0.279", "C 1.383 -2.702 1.507", "O 1.075 -2.052 -0.799", "F -1.999 0.405 0.060", "O 0.013 -1.153 -3.234", "O -0.553 1.323 -2.116", "O -3.737 2.491 0.233", "H 1.004 1.564 -1.352", "H 2.760 2.751 1.182", "H 2.879 0.404 1.034", "H -0.556 2.348 1.216", "H -0.210 0.268 1.351", "H 0.214 1.417 2.842", "H -1.777 -1.102 -0.388", "H 2.109 -3.486 1.247", "H 1.942 -1.806 1.817", "H 0.735 -3.037 2.326", "H -0.980 0.601 0.870", "H 0.809 -1.121 -3.787", "H 0.314 -1.539 -2.383", "H -1.138 1.060 -1.376", "H -0.383 0.478 -2.595", "H -3.198 3.233 0.546", "H -3.106 1.740 0.177"]}, "notes_on_the_results": {"doubts": ["A side branch leads to intermediate 1, with another of the molecules bound to the centre. By a scan on the learned potential, with ωB97M-V's energy at its top, breaking the named bond from there, or one like it, is easier than returning to the path. That rival reaction may well be the main one, and the barrier leaves its branch out."]}, "run_times": ["search by a learned potential (OrbMol-v2) plus a model of solvation, 3 runs (29 atoms): 432 to 965 s each on 32 vCPUs (AMD EPYC).", "convergence of saddles, with the descents to their ends, by B3LYP-D4 in C-PCM water, in PySCF, 11 runs (29 atoms): 69 to 1,992 s each on 8 vCPUs (AMD EPYC, Intel Xeon).", "relaxation of the lowest candidates by B3LYP-D4 in C-PCM water, in PySCF, 3 runs (29 atoms): 418 to 559 s each on 8 vCPUs (AMD EPYC, Intel Xeon).", "vibrations by B3LYP-D4 in C-PCM water, in PySCF, 7 runs (20 to 29 atoms): 291 to 1,753 s each on 16 vCPUs (AMD EPYC, Intel Xeon).", "def2-TZVPD single points in PySCF, in four functionals in SMD water, and in ωB97M-V also in C-PCM and a vacuum, 12 runs (8 to 29 atoms): 44 to 1,720 s each on 4 vCPUs (AMD EPYC, Intel Xeon).", "search by a learned potential (OrbMol-v2) plus a model of solvation, 4 runs (8 to 10 atoms): 22 to 279 s each on 4 vCPUs (AMD EPYC, Intel Xeon).", "relaxation of the lowest candidates by B3LYP-D4 in C-PCM water, in PySCF, 6 runs (8 to 20 atoms): 30 to 468 s each on 4 vCPUs (AMD EPYC).", "vibrations by B3LYP-D4 in C-PCM water, in PySCF, 4 runs (8 to 10 atoms): 50 to 105 s each on 4 vCPUs (AMD EPYC).", "search by a learned potential (OrbMol-v2) plus a model of solvation, 2 runs (20 atoms): 445 to 1,059 s each on 16 vCPUs (AMD EPYC)."]}